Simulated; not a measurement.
{"material": "amorphous In₀.₈Mg₀.₂O₁.₄ on monolayer WSe₂", "family": "amorphous insulators on monolayer channels", "design": {"channel": "WSe2", "host": "In", "guest": "Mg", "share": 0.2, "nitrogen": 0}, "what": "one cell of amorphous In₀.₈Mg₀.₂O₁.₄", "formula": "In40Mg10O70", "method": "Quenched from the melt with the learned potential PET-MAD, which also gave the vibrations, and relaxed with its cell in r²SCAN (our DFT code). The gap with vibrations is from one snapshot, so its difference from the gap at rest is noisy. A gap is at Γ. It passes over one filled level for every 20 anions, and up to as many empty ones that are spread over fewer than ten atoms. The optical permittivity is from r²SCAN in VASP.", "check_against_measurements": {"summary": "This method failed its check, against 20 barriers for holes by photoemission on MoS₂ and WS₂ of one or more layers. A change of insulator was 1.31 eV off (root mean square), where 0.5 was allowed and predicting no change gives 1.28. The values were 1.0 eV off, and the worst, one each of TiO₂ and ZnO, 2.5 eV. Three changes of channel on silica were 0.95 eV off, against 0.57. Six conduction edges by internal photoemission were from 0.4 eV too low to 1.4 eV too high. These figures are from before hydrogen was tethered to the anions in the melt. The channel's gap, which the barrier for electrons subtracts, is unchecked, as are the density, the permittivity and the bonds.", "properties": {}}, "caveats": ["By our own rule, a cell is partly crystallised if its cations' strongest Bragg peak is over half a perfect crystal's. Glassy ones have 0.15 to 0.4 of it, and some lie between.", "The hybrid's gaps of these glasses can miss those of real films by about 2 eV either way. Silica's is 9.9 eV against a measured 8.9 (Afanas'ev and Stesmans, 2000)."], "quench_ps": 14.7, "partly_crystallised": false, "density_g_cm3": 6.394, "optical_permittivity_zz": 4.365, "gap_ev": {"r2scan": 1.386, "hse06": 2.3, "dielectric_dependent_pbe0": 2.833, "dielectric_dependent_pbe0_with_vibrations": 2.529}, "cations": {"In": {"anions_around": 5.65, "median_bond_angstrom": 2.174}, "Mg": {"anions_around": 4.9, "median_bond_angstrom": 2.043}}, "largest_force_left_ev_angstrom": 0.053, "structure_from_learned_potential": {"lattice_angstrom": [[11.564, 0.0, 0.0], [0.0, 11.564, 0.0], [0.0, 0.0, 11.564]], "sites_fractional": [["Mg", 0.2163, 0.2298, 0.2319], ["In", 0.1992, 0.6678, 0.5218], ["In", 0.5462, 0.9624, 0.6677], ["In", 0.1839, 0.0286, 0.0622], ["Mg", 0.7853, 0.0414, 0.717], ["O", 0.1425, 0.5115, 0.9131], ["O", 0.6418, 0.8674, 0.3413], ["O", 0.5148, 0.2335, 0.0412], ["O", 0.0301, 0.7019, 0.7866], ["In", 0.8666, 0.5569, 0.1769], ["O", 0.5016, 0.1346, 0.5715], ["In", 0.7459, 0.2921, 0.2762], ["O", 0.6622, 0.5522, 0.1644], ["O", 0.0544, 0.8349, 0.2607], ["In", 0.0609, 0.4616, 0.332], ["In", 0.3333, 0.4047, 0.475], ["O", 0.8942, 0.2202, 0.1695], ["In", 0.4982, 0.0768, 0.1355], ["O", 0.453, 0.4623, 0.3228], ["In", 0.5165, 0.4416, 0.7576], ["O", 0.764, 0.8031, 0.8108], ["O", 0.2766, 0.7664, 0.6722], ["O", 0.6814, 0.6347, 0.4118], ["O", 0.6383, 0.0389, 0.8086], ["O", 0.2187, 0.5186, 0.3924], ["O", 0.6922, 0.3759, 0.4496], ["In", 0.4624, 0.8424, 0.383], ["O", 0.8036, 0.1947, 0.6404], ["In", 0.6505, 0.7185, 0.2246], ["O", 0.8229, 0.6552, 0.0252], ["O", 0.6841, 0.3458, 0.121], ["O", 0.8639, 0.8919, 0.4548], ["In", 0.9161, 0.2501, 0.5082], ["O", 0.839, 0.7201, 0.2585], ["O", 0.0317, 0.7658, 0.0136], ["O", 0.1717, 0.0873, 0.6603], ["O", 0.8448, 0.924, 0.9847], ["O", 0.6152, 0.5454, 0.8854], ["In", 0.3509, 0.9001, 0.8626], ["In", 0.6352, 0.2599, 0.5831], ["O", 0.0056, 0.6001, 0.4605], ["Mg", 0.7228, 0.5013, 0.0086], ["Mg", 0.4899, 0.6634, 0.9098], ["In", 0.9911, 0.2951, 0.0299], ["In", 0.2153, 0.6538, 0.8096], ["Mg", 0.7341, 0.0093, 0.35], ["In", 0.4462, 0.6911, 0.6571], ["In", 0.6482, 0.89, 0.9342], ["In", 0.8442, 0.3377, 0.7666], ["O", 0.238, 0.8773, 0.1419], ["O", 0.7046, 0.9632, 0.5887], ["O", 0.2307, 0.2428, 0.8456], ["O", 0.85, 0.9889, 0.2157], ["In", 0.9707, 0.5949, 0.9357], ["O", 0.9488, 0.9891, 0.7396], ["O", 0.5211, 0.8186, 0.5495], ["In", 0.3945, 0.792, 0.1055], ["In", 0.9431, 0.8446, 0.8548], ["O", 0.8111, 0.1653, 0.3857], ["O", 0.1351, 0.0787, 0.247], ["O", 0.8967, 0.4445, 0.0235], ["O", 0.805, 0.212, 0.9125], ["In", 0.3445, 0.1765, 0.7027], ["In", 0.3545, 0.2712, 0.9735], ["O", 0.5899, 0.1408, 0.2955], ["In", 0.2114, 0.4989, 0.0851], ["In", 0.966, 0.1037, 0.2964], ["O", 0.9111, 0.4105, 0.5919], ["O", 0.1848, 0.973, 0.8896], ["O", 0.3746, 0.9957, 0.7119], ["O", 0.3255, 0.7349, 0.9359], ["Mg", 0.9777, 0.9506, 0.57], ["O", 0.1338, 0.3454, 0.1399], ["Mg", 0.3471, 0.6132, 0.3153], ["O", 0.4579, 0.2675, 0.8142], ["In", 0.8195, 0.5236, 0.4741], ["In", 0.2113, 0.9236, 0.3204], ["O", 0.2456, 0.3071, 0.6073], ["Mg", 0.2369, 0.928, 0.6088], ["Mg", 0.9744, 0.5868, 0.6577], ["O", 0.3097, 0.2457, 0.3766], ["O", 0.5966, 0.5803, 0.6478], ["In", 0.1556, 0.3872, 0.7559], ["O", 0.2794, 0.6433, 0.1592], ["In", 0.5593, 0.5158, 0.4684], ["In", 0.904, 0.8309, 0.1303], ["O", 0.6628, 0.3316, 0.7537], ["In", 0.5256, 0.4198, 0.161], ["O", 0.8705, 0.5211, 0.7939], ["In", 0.9696, 0.764, 0.3973], ["O", 0.6538, 0.0432, 0.044], ["O", 0.825, 0.6663, 0.5988], ["O", 0.0309, 0.1189, 0.9974], ["O", 0.5126, 0.8082, 0.7985], ["In", 0.08, 0.1092, 0.8158], ["O", 0.2875, 0.7714, 0.3911], ["O", 0.8746, 0.4411, 0.3162], ["In", 0.6231, 0.1967, 0.9017], ["O", 0.3889, 0.5677, 0.7882], ["O", 0.0536, 0.5752, 0.1836], ["O", 0.1479, 0.5445, 0.6651], ["O", 0.4091, 0.9817, 0.2771], ["In", 0.8284, 0.0908, 0.0539], ["O", 0.4721, 0.7167, 0.2567], ["O", 0.2827, 0.0186, 0.4661], ["In", 0.7154, 0.7975, 0.509], ["O", 0.3065, 0.1559, 0.1064], ["O", 0.0637, 0.2892, 0.3928], ["In", 0.7298, 0.6357, 0.7613], ["O", 0.0112, 0.0895, 0.4796], ["O", 0.4351, 0.9535, 0.0119], ["O", 0.4867, 0.3783, 0.5766], ["In", 0.4396, 0.1184, 0.399], ["O", 0.0126, 0.2906, 0.8137], ["Mg", 0.1365, 0.7351, 0.1471], ["In", 0.1743, 0.1699, 0.4926], ["O", 0.3897, 0.5929, 0.5093], ["O", 0.572, 0.7592, 0.0426], ["O", 0.0978, 0.8344, 0.5286], ["O", 0.3796, 0.4332, 0.0517]]}, "structure_after_r2scan": {"lattice_angstrom": [[11.828, -0.182, -0.158], [-0.182, 11.395, -0.041], [-0.158, -0.041, 11.48]], "sites_fractional": [["Mg", 0.2199, 0.2331, 0.223], ["In", 0.2005, 0.6677, 0.5188], ["In", 0.5488, 0.9691, 0.6592], ["In", 0.1884, 0.0249, 0.0635], ["Mg", 0.789, 0.0361, 0.7153], ["O", 0.1423, 0.5103, 0.9146], ["O", 0.6513, 0.8657, 0.3474], ["O", 0.5147, 0.234, 0.0234], ["O", 0.03, 0.7005, 0.7894], ["In", 0.8615, 0.5548, 0.1763], ["O", 0.5139, 0.1279, 0.5554], ["In", 0.7439, 0.2922, 0.27], ["O", 0.6629, 0.5462, 0.1704], ["O", 0.0538, 0.8326, 0.2617], ["In", 0.0582, 0.4607, 0.3252], ["In", 0.3292, 0.4111, 0.4765], ["O", 0.8927, 0.2214, 0.167], ["In", 0.4969, 0.0861, 0.1296], ["O", 0.4492, 0.4674, 0.3236], ["In", 0.5149, 0.4386, 0.7532], ["O", 0.761, 0.8019, 0.8021], ["O", 0.2786, 0.7676, 0.6745], ["O", 0.6811, 0.6325, 0.4138], ["O", 0.644, 0.0377, 0.805], ["O", 0.2146, 0.5231, 0.3891], ["O", 0.6916, 0.3776, 0.4513], ["In", 0.4729, 0.854, 0.3828], ["O", 0.8018, 0.1931, 0.6412], ["In", 0.6482, 0.7151, 0.2299], ["O", 0.8239, 0.6541, 0.0222], ["O", 0.6875, 0.3419, 0.1079], ["O", 0.8718, 0.8793, 0.4751], ["In", 0.9104, 0.2476, 0.5083], ["O", 0.8374, 0.7186, 0.2613], ["O", 0.0296, 0.7741, 0.0142], ["O", 0.1657, 0.0787, 0.6558], ["O", 0.8372, 0.92, 0.9859], ["O", 0.613, 0.5439, 0.8854], ["In", 0.3537, 0.9009, 0.8575], ["In", 0.6375, 0.2596, 0.5822], ["O", 0.0059, 0.5981, 0.4628], ["Mg", 0.714, 0.4938, 0.0115], ["Mg", 0.4888, 0.6598, 0.9133], ["In", 0.9879, 0.2909, 0.0251], ["In", 0.2134, 0.6541, 0.8102], ["Mg", 0.7698, 0.9865, 0.383], ["In", 0.4452, 0.6908, 0.6605], ["In", 0.6492, 0.8854, 0.9308], ["In", 0.8455, 0.3336, 0.7687], ["O", 0.2414, 0.8792, 0.1533], ["O", 0.7065, 0.964, 0.5799], ["O", 0.2274, 0.2434, 0.8423], ["O", 0.8581, 0.9839, 0.2237], ["In", 0.9729, 0.5916, 0.9415], ["O", 0.9497, 0.9855, 0.7428], ["O", 0.523, 0.8163, 0.5519], ["In", 0.3922, 0.7943, 0.1069], ["In", 0.9361, 0.8395, 0.8565], ["O", 0.8026, 0.1624, 0.381], ["O", 0.1376, 0.0816, 0.2514], ["O", 0.8975, 0.4412, 0.0238], ["O", 0.8115, 0.2063, 0.9134], ["In", 0.3325, 0.1762, 0.7009], ["In", 0.3568, 0.2748, 0.9649], ["O", 0.5487, 0.2228, 0.2705], ["In", 0.216, 0.4952, 0.0859], ["In", 0.9714, 0.1148, 0.292], ["O", 0.9112, 0.4091, 0.5947], ["O", 0.194, 0.9747, 0.8878], ["O", 0.38, 0.0005, 0.7067], ["O", 0.3264, 0.7339, 0.936], ["Mg", 0.9955, 0.9504, 0.5778], ["O", 0.1271, 0.3489, 0.1462], ["Mg", 0.3495, 0.6172, 0.3167], ["O", 0.4521, 0.2682, 0.8039], ["In", 0.8191, 0.5201, 0.4727], ["In", 0.2047, 0.9208, 0.3302], ["O", 0.2406, 0.3082, 0.605], ["Mg", 0.2469, 0.9287, 0.6023], ["Mg", 0.9741, 0.5828, 0.6584], ["O", 0.2978, 0.2561, 0.3749], ["O", 0.5936, 0.5822, 0.648], ["In", 0.1516, 0.3861, 0.7533], ["O", 0.2746, 0.6459, 0.1615], ["In", 0.5584, 0.5133, 0.4684], ["In", 0.9037, 0.8274, 0.1314], ["O", 0.6634, 0.3301, 0.757], ["In", 0.5265, 0.3942, 0.1737], ["O", 0.8712, 0.5175, 0.7966], ["In", 0.9692, 0.761, 0.3971], ["O", 0.6502, 0.0437, 0.0456], ["O", 0.8251, 0.6568, 0.6035], ["O", 0.0376, 0.1142, 0.0002], ["O", 0.5108, 0.8118, 0.8019], ["In", 0.083, 0.1049, 0.8183], ["O", 0.2984, 0.7785, 0.3968], ["O", 0.8717, 0.4374, 0.3156], ["In", 0.6311, 0.1979, 0.8999], ["O", 0.3887, 0.5631, 0.7887], ["O", 0.046, 0.5788, 0.1814], ["O", 0.1463, 0.5452, 0.6649], ["O", 0.4344, 0.9979, 0.2805], ["In", 0.8225, 0.0853, 0.0602], ["O", 0.4726, 0.7228, 0.2574], ["O", 0.2846, 0.0303, 0.4627], ["In", 0.716, 0.7874, 0.5218], ["O", 0.3083, 0.1616, 0.1024], ["O", 0.0518, 0.2889, 0.3928], ["In", 0.7314, 0.6259, 0.7651], ["O", 0.0038, 0.0886, 0.4784], ["O", 0.4257, 0.9561, 0.0156], ["O", 0.4857, 0.3719, 0.5718], ["In", 0.4347, 0.1435, 0.3919], ["O", 0.0127, 0.2861, 0.8114], ["Mg", 0.1341, 0.7351, 0.1487], ["In", 0.1678, 0.1709, 0.4856], ["O", 0.3874, 0.5914, 0.5121], ["O", 0.5697, 0.7603, 0.0445], ["O", 0.1099, 0.8396, 0.5174], ["O", 0.3791, 0.4281, 0.0633]]}, "run_times": ["r²SCAN and HSE06 on the channel in our DFT code, 2 runs (3 to 12 atoms): 24 to 45 s each on 16 vCPUs (AMD EPYC, Intel Xeon).", "melt, quench and vibrations of the glass with PET-MAD, 6 runs (120 atoms): 2,416 to 3,695 s each on 4 vCPUs (AMD EPYC).", "r²SCAN relaxation of the glass in our DFT code, 6 runs (120 atoms): 203 to 522 s each on 16 vCPUs (AMD EPYC).", "levels of the glass in our DFT code, once with HSE06 and twice with dielectric-dependent PBE0, 6 runs (120 atoms): 329 to 524 s each on 16 vCPUs (AMD EPYC).", "melt and quench of the film with PET-MAD, 16 runs (156 atoms): 2,394 to 3,899 s each on 4 vCPUs (AMD EPYC).", "relaxation of the sheet on the film with PET-MAD and D3, 16 runs (192 atoms): 492 to 819 s each on 4 vCPUs (AMD EPYC).", "r²SCAN+rVV10 relaxation of the stack in our DFT code, 16 runs (192 atoms): 117 to 301 s each on 16 vCPUs (AMD EPYC, Intel Xeon)."]}